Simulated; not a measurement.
{"material": "amorphous Hf₅₄Si₂₈Al₁₃Zr₅ oxide", "family": "amorphous high-κ oxides", "design": {"base": "Hf", "second": "Zr", "second_percent": 5, "third": "Al", "third_percent": 13, "fourth": "Si", "fourth_percent": 28, "nitrogen": 0}, "nominal_atomic_percent": {"Al": 4.43, "Hf": 18.4, "O": 65.93, "Si": 9.54, "Zr": 1.7}, "method": "One cell of this glass, which learned potentials quenched from the melt and DFT then relaxed. One cell's values scatter about the glass's. Springs kept the hot anions from pairing. So fast a quench leaves more disorder than a real glass has, and the composition may really crystallise or unmix. VASP then calculated the cells in r²SCAN+rVV10 at one k-point, without spin. A cell counts as relaxed if no force is over 0.15 eV/Å. A learned potential proposes how the ions follow a strain or a field, and directions in which it slides are pinned. That can leave one cell's modulus a fifth too high. The moduli are Voigt's averages, an upper bound. Neighbours are counted within 1.32 times the cation's usual distance to its three nearest anions, and their means are over the cations. The mean bond length averages each kind of bond's median. The formation energy is from the elements' crystals and molecules, whose runs had their own cutoff and k-meshes, with no correction. The electrons' responses are plain r²SCAN's. The spectrum is of independent electrons on a finer mesh, with the empty bands raised by HSE06's shift. Tauc's line is fitted where α is 30,000 to 200,000 per cm, and no gap is given where it ends well below the cells' lowest transitions. The index is at 633 nm, from ε∞ in a finite field, with that spectrum's dispersion.", "check_against_measurements": {"summary": "Against measurements on dense films and bulk glasses of oxides and oxynitrides, this method's mean error, and its root-mean-square error in a change, were: density 1% low and 5% (45 cases); Young's modulus 18% low and 21% (29 cases); index 1% high and 3% (34 cases); dielectric constant κ 3% low and 37% (76 cases); Tauc gap 13% low and 23% (31 cases, and 1 with no value). Over amorphous materials of all sorts, they were 1% high and 2% for 50 bond lengths, and 1% high and 13% for 53 coordination numbers. No formation energy or thermal conductivity was compared.", "properties": {"density": {"bar": "met", "least_change_taken_as_resolved": "12%"}, "Young's modulus": {"bar": "missed, with an error in a change of 21% (23% among films), against a bar of 11% and 64% for predicting no change", "least_change_taken_as_resolved": "26%"}, "refractive index": {"bar": "missed, with an error in a change of 4.1% among films, against a bar of 3.5% and 19% for predicting no change", "least_change_taken_as_resolved": "7%"}, "dielectric constant κ": {"bar": "missed, with an error in a change of 37% (45% among films), against a bar of 15% and 90% for predicting no change", "least_change_taken_as_resolved": "57%"}, "Tauc gap": {"bar": "missed, with an error in a change of 23%, against a bar of 9% and 39% for predicting no change", "least_change_taken_as_resolved": "26%"}, "mean bond length": {"bar": "missed, with an error in a change of 2.7% among films, against a bar of 2% and 22% for predicting no change", "least_change_taken_as_resolved": "4%"}, "mean coordination number": {"bar": "missed, with an error in a change of 13% (15% among films), against a bar of 10% and 69% for predicting no change", "least_change_taken_as_resolved": "17%"}}}, "atoms_in_the_cell": {"Al": 4, "Hf": 18, "O": 66, "Si": 10, "Zr": 2}, "density_g_per_cm3": 6.265, "youngs_modulus_gpa": 124.703, "mean_coordination": 5.294, "mean_bond_length_angstrom": 1.956, "formation_energy_ev_per_atom": -3.419, "static_dielectric_constant": 10.556, "refractive_index": 1.861, "tauc_gap_ev": 5.741, "bulk_modulus_gpa": 113.2, "shear_modulus_gpa": 47.365, "electronic_dielectric_constant": 3.383, "hse06_gap_between_levels_at_gamma_ev": 5.631, "failures": [], "structure_from_the_learned_potential": {"cubic_cell_side_angstrom": 10.867, "positions_angstrom": {"Al": [[6.579, 3.349, 4.528], [1.608, 0.012, 1.1], [1.195, 10.588, 9.012], [6.134, 5.601, 9.231]], "Hf": [[8.707, 8.523, 2.599], [10.317, 8.379, 10.578], [1.218, 3.997, 4.562], [3.676, 6.676, 0.523], [6.536, 0.422, 8.013], [2.787, 1.812, 7.125], [4.938, 0.48, 5.142], [10.277, 2.054, 6.885], [2.636, 5.017, 8.581], [9.412, 5.409, 5.124], [8.226, 0.255, 5.178], [5.186, 8.873, 2.356], [5.173, 7.779, 5.445], [1.532, 8.331, 2.63], [0.244, 5.549, 1.361], [8.128, 7.887, 7.473], [1.22, 0.496, 4.375], [9.845, 5.436, 8.987]], "O": [[2.917, 2.861, 8.92], [2.988, 1.264, 1.41], [8.493, 1.133, 7.062], [3.39, 7.027, 9.373], [4.662, 1.015, 7.144], [6.55, 7.267, 8.853], [5.43, 5.147, 10.776], [9.475, 7.422, 4.382], [4.667, 5.683, 5.445], [7.659, 4.736, 9.106], [3.139, 3.933, 6.707], [1.443, 2.32, 5.713], [4.912, 5.087, 8.026], [10.244, 0.79, 5.23], [2.912, 4.693, 3.906], [5.765, 10.491, 9.681], [0.394, 8.143, 6.346], [4.299, 5.323, 1.906], [9.028, 9.3, 6.106], [8.186, 2.554, 10.624], [5.618, 3.323, 5.997], [0.755, 4.776, 8.337], [3.361, 8.389, 1.698], [1.958, 6.46, 1.711], [10.422, 7.467, 1.876], [9.356, 2.845, 2.084], [7.142, 4.165, 1.548], [10.192, 3.632, 5.68], [8.443, 10.219, 3.431], [0.791, 5.701, 5.595], [8.491, 8.941, 0.565], [6.519, 10.421, 6.114], [0.286, 6.476, 10.335], [4.35, 1.66, 3.614], [9.448, 3.229, 8.444], [0.845, 3.363, 0.967], [2.236, 7.678, 4.523], [6.854, 1.595, 4.494], [9.208, 6.077, 7.053], [1.011, 1.012, 7.79], [0.158, 9.434, 4.081], [10.596, 9.764, 9.287], [1.053, 9.217, 0.754], [2.855, 0.294, 5.541], [6.95, 7.379, 5.963], [6.702, 2.325, 8.561], [6.919, 7.944, 2.696], [9.112, 7.342, 9.223], [7.83, 4.519, 4.632], [5.513, 4.191, 3.36], [0.057, 0.786, 1.463], [9.418, 4.808, 0.294], [4.819, 2.78, 1.133], [4.715, 7.015, 3.564], [10.722, 4.948, 3.287], [5.303, 10.849, 1.818], [7.732, 9.606, 8.438], [0.869, 2.298, 3.323], [2.435, 6.881, 7.194], [5.399, 7.927, 0.453], [4.895, 9.497, 4.316], [4.437, 8.422, 7.177], [2.754, 4.787, 10.579], [2.048, 10.351, 2.832], [2.383, 9.393, 8.521], [1.807, 0.764, 10.303]], "Si": [[3.187, 8.098, 8.123], [4.686, 4.466, 6.535], [4.361, 5.395, 3.656], [7.953, 3.11, 9.108], [10.866, 2.286, 1.935], [5.525, 4.298, 1.411], [10.199, 8.632, 5.232], [8.505, 3.602, 0.932], [4.485, 1.356, 2.051], [1.528, 7.096, 5.834]], "Zr": [[2.597, 2.71, 10.864], [6.786, 8.896, 10.144]]}}, "structure_relaxed_by_dft": {"cubic_cell_side_angstrom": 10.866, "positions_angstrom": {"Al": [[6.574, 3.343, 4.526], [1.62, 0.013, 1.098], [1.186, 10.587, 9.012], [6.125, 5.605, 9.229]], "Hf": [[8.708, 8.516, 2.593], [10.319, 8.361, 10.578], [1.218, 3.986, 4.577], [3.677, 6.682, 0.523], [6.53, 0.415, 8.013], [2.789, 1.81, 7.13], [4.938, 0.478, 5.144], [10.284, 2.057, 6.891], [2.627, 5.025, 8.579], [9.417, 5.408, 5.115], [8.23, 0.256, 5.183], [5.175, 8.874, 2.361], [5.174, 7.778, 5.437], [1.527, 8.333, 2.624], [0.263, 5.533, 1.357], [8.127, 7.875, 7.476], [1.222, 0.492, 4.378], [9.839, 5.429, 8.985]], "O": [[2.924, 2.874, 8.912], [2.991, 1.262, 1.408], [8.491, 1.14, 7.06], [3.38, 7.038, 9.375], [4.667, 1.017, 7.143], [6.546, 7.268, 8.845], [5.428, 5.151, 10.775], [9.48, 7.422, 4.375], [4.654, 5.69, 5.443], [7.654, 4.741, 9.104], [3.128, 3.936, 6.698], [1.443, 2.306, 5.718], [4.901, 5.093, 8.028], [10.246, 0.791, 5.238], [2.901, 4.695, 3.899], [5.746, 10.481, 9.676], [0.388, 8.144, 6.347], [4.296, 5.331, 1.905], [9.014, 9.298, 6.101], [8.175, 2.557, 10.62], [5.621, 3.334, 5.998], [0.748, 4.762, 8.323], [3.36, 8.401, 1.688], [1.962, 6.468, 1.71], [10.421, 7.456, 1.869], [9.357, 2.84, 2.081], [7.148, 4.179, 1.55], [10.207, 3.636, 5.682], [8.473, 10.215, 3.438], [0.788, 5.704, 5.589], [8.499, 8.934, 0.568], [6.522, 10.417, 6.11], [0.295, 6.462, 10.327], [4.331, 1.671, 3.625], [9.444, 3.23, 8.442], [0.86, 3.362, 0.978], [2.249, 7.681, 4.527], [6.844, 1.591, 4.488], [9.212, 6.076, 7.052], [1.009, 1.018, 7.801], [0.173, 9.433, 4.086], [10.594, 9.742, 9.275], [1.054, 9.215, 0.757], [2.859, 0.292, 5.546], [6.952, 7.372, 5.958], [6.691, 2.323, 8.557], [6.915, 7.954, 2.708], [9.097, 7.331, 9.237], [7.842, 4.497, 4.622], [5.513, 4.202, 3.36], [0.064, 0.783, 1.46], [9.427, 4.802, 0.292], [4.819, 2.785, 1.14], [4.705, 7.026, 3.557], [10.724, 4.947, 3.286], [5.311, 10.857, 1.831], [7.73, 9.601, 8.438], [0.858, 2.293, 3.335], [2.429, 6.881, 7.198], [5.412, 7.917, 0.464], [4.893, 9.497, 4.317], [4.444, 8.409, 7.176], [2.744, 4.797, 10.582], [2.053, 10.356, 2.829], [2.387, 9.409, 8.5], [1.81, 0.764, 10.299]], "Si": [[3.186, 8.101, 8.122], [4.678, 4.472, 6.536], [4.35, 5.404, 3.653], [7.943, 3.113, 9.101], [0.005, 2.284, 1.934], [5.528, 4.307, 1.419], [10.192, 8.637, 5.229], [8.505, 3.602, 0.933], [4.484, 1.363, 2.061], [1.526, 7.098, 5.832]], "Zr": [[2.623, 2.715, 10.857], [6.789, 8.893, 10.146]]}}, "run_times": ["melt and quench on the learned potential PET-MAD-S 1.6 (with VASP's single points, to correct its pressure), 6 runs (97 to 103 atoms): 6,548 to 10,581 s each on 4 vCPUs (AMD EPYC).", "r²SCAN+rVV10 relaxation in VASP, 6 runs (97 to 103 atoms): 304 to 579 s each on 16 vCPUs (AMD EPYC, Intel Xeon).", "r²SCAN response to a field in VASP, 4 runs (97 to 102 atoms): 880 to 1,680 s each on 16 vCPUs (AMD EPYC, Intel Xeon).", "r²SCAN+rVV10 force constants in VASP, 4 runs (97 to 102 atoms): 529 to 699 s each on 16 vCPUs (AMD EPYC).", "r²SCAN+rVV10 elastic constants in VASP, 6 runs (97 to 103 atoms): 734 to 1,731 s each on 16 vCPUs (AMD EPYC, Intel Xeon).", "HSE06 levels in VASP, 4 runs (97 to 102 atoms): 211 to 293 s each on 16 vCPUs (AMD EPYC).", "r²SCAN optical spectrum in VASP, 4 runs (97 to 102 atoms): 480 to 730 s each on 16 vCPUs (AMD EPYC, Intel Xeon)."]}